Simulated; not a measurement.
{"formula": "Ba2Ni7F18", "space_group": "P-1", "property": "pair of antisites", "of": {"defect": "Ba and Ni on each other's sites", "ends_as": "another defect, in which an exchanged atom lies far from the site that it was given", "charge": 0}, "method": {"name": "r²SCAN+U (U = 2.4 eV on Ni) supercell, relaxed in a fixed cell", "program": "dft", "known_error": "It wasn't checked against measurement; in our tests larger cells changed it by up to 0.52 eV, and may change it by more where the two atoms aren't neighbours or leave their sites."}, "notes": ["Two nearby atoms of unlike elements, from among Ba and Ni, were exchanged in a ferrimagnetic supercell of 108 atoms that repeats every 10.4 Å, and all atoms were relaxed in the fixed cell.", "Only the neutral defect was calculated, though in a crystal with a gap a charged one may cost less.", "An element's sites are numbered in the order in which the structure lists them.", "The remaining notes are on the crystal's structure and ground state.", "In our tests on five chlorides and bromides, the gap in r²SCAN with a U was up to 1.5 eV too narrow. We have tested no fluoride, whose gap may be several eV too narrow.", "r²SCAN+U can choose the wrong magnetic order, or give one to a crystal that really has none."], "caution": "Some of these results are doubtful; see the notes after them.", "structure": {"cell": {"a": 6.922, "b": 7.225, "c": 7.446, "alpha": 94.44, "beta": 93.24, "gamma": 115.76}, "sites": [["Ba", "2i", 0.3132, 0.6928, 0.1339], ["Ni", "1a", 0, 0, 0], ["Ni", "2i", 0.1818, 0.3848, 0.6962], ["Ni", "2i", 0.1903, 0.8769, 0.6823], ["Ni", "2i", 0.3948, 0.2786, 0.3825], ["F", "2i", 0.0807, 0.2833, 0.929], ["F", "2i", 0.0964, 0.1249, 0.2602], ["F", "2i", 0.0986, 0.6055, 0.7796], ["F", "2i", 0.1084, 0.7717, 0.4257], ["F", "2i", 0.283, 0.0077, 0.9436], ["F", "2i", 0.2953, 0.1754, 0.6212], ["F", "2i", 0.318, 0.5128, 0.4727], ["F", "2i", 0.4802, 0.5615, 0.8232], ["F", "2i", 0.4957, 0.9224, 0.6812]], "relaxed_in": "r²SCAN+U (U = 2.4 eV on Ni)", "starting_structure": "a measured one from the Crystallography Open Database"}, "values": {"energy_to_exchange_two_nearby_atoms_eV": 3.29}, "ground_state": {"method": "r²SCAN+U", "program": "dft", "energy_above_hull_meV_per_atom": 0, "magnetic_order": "ferrimagnetic"}, "notes_on_the_results": {"notes": ["The cheapest pair is Ba–Ni4 (4.27 Å), whose exchange takes 3.29 eV.", "The exchanged Ni ends 1.1 Å and the exchanged Ba ends 1.2 Å from the site that it was given, so the energy is that of what the swap turns into, and not of a plain pair of antisites. The distances that shorten by 0.4 Å or more, to under 3.6 Å, are 1 Ba–Ni from 3.55 to 3.14 Å, 1 Ba–F from 3.37 to 2.66 Å, 1 F–Ni from 2.72 to 1.82 Å, 1 Ba–F from 3.54 to 2.86 Å, 2 F–Ni from 2.92 to 2.02 Å, 1 Ba–F from 3.79 to 3.02 Å and 11 more, which may include new bonds. In all, 1 Ni, 1 Ba and 1 F move by 1.1 to 2.0 Å.", "The exchanged atoms' moments: Ni +1.7 μB, against +1.7 on its own site. Each is counted in a sphere whose size follows the atom's shortest bond, so part of a change can come from that. The crystal's gap in r²SCAN+U is 4.80 eV, and the swap leaves 2.0 empty states in it, about 3.8 eV above the valence band, and 1.0 empty states in it, about 4.2 eV above the valence band. Further empty levels lie down to about 0.2 eV under the conduction band.", "With a U, electrons can settle in several states. Those beside the swap weren't fully searched, and no start moved an electron between atoms, so a lower state may have been missed.", "A learned potential (PET-OMat) gave DFT its first guesses, and found no other low minimum by pushing the atoms around this pair, leaving aside any in which it goes back. Also relaxed: Ba–Ni2 (3.55 Å), 0.10 eV higher; Ba–Ni4 (3.86 Å), 0.78 eV higher. Further pairs were relaxed only with that potential, which puts Ba–Ni3 (3.89 Å), Ba–Ni3 (3.59 Å), Ba–Ni4 (4.42 Å) and 4 more higher, though it can misrank them."]}, "run_times": {"this_property": ["The learned potential PET-OMat, relaxations of a supercell with an antisite pair (108 atoms, 10 defect positions): 2.4 min on 16 vCPUs (AMD EPYC).", "r²SCAN+U relaxation in a fixed cell, 4 runs (108 atoms, 8 k-points, spin-polarised, 5 steps): 3.4 to 5.8 min each on 16 vCPUs (Intel Xeon), summing to 16 min.", "r²SCAN+U single point, 7 runs (spin-polarised): from 26 s (27 atoms, 32 k-points) to 5.8 min (108 atoms, 18 k-points) on 16 vCPUs, summing to 18 min.", "Together these used 9.9 vCPU-hours.", "Its runs, timed or not, include those on the perfect crystal."]}}